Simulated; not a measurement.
{"material": "AuCu₃ on AlN(0001)", "family": "contacts to nitride semiconductors", "design": {"semiconductor": "AlN", "face": "(0001)", "contact": "AuCu3"}, "name": "AuCu₃ on AlN(0001)", "semiconductor": "AlN", "semiconductor_face": "(0001)", "contact": "AuCu3", "contact_structure": "relaxed from COD 9013496", "contact_space_group": "Pm-3m", "spin": "none, so any magnetic order is left out", "terminating_element": null, "segregated_element": null, "method": "Periodic cells of alternating semiconductor and contact, each with two interfaces and its own orientation of the contact, which takes the strain. The learned potential PET-MAD chose each cell's endings and arrangement. Our DFT code then relaxed all but the semiconductor's middle in r²SCAN (PAW, 480 eV). A barrier joins r²SCAN's Fermi level to the bulk's HSE06 band edges through the electrostatic potential in that middle, with spin–orbit coupling in the valence edge. It is the named face's, and the interface energy is the mean of that face's and the opposite one's. The interface energy is against the bulk semiconductor and the strained contact, whose strain energy is the learned potential's, at the chemical potentials given, which are in the middle of any range that is left free, and against the pure element for any added atoms. That with no reservoir has each cell at the potentials that favour it least, of those that the two crystals allow. A relaxation has settled once its forces are under 0.12 eV/Å and the next step promises under 0.03 eV, or once they are under 0.35 eV/Å and two steps have gained under 0.03 eV.", "check_against_measurements": {"summary": "This method failed its comparison with measurements on such contacts. Against published electron barriers of 13 contacts on GaN and AlN, it was 1.16 eV off (root mean square), though studies of n-type and p-type layers differ by more than that among themselves. Within one study, the difference between two contacts was 1.00 eV off, which is worse than the 0.42 eV of predicting none. AlGaN₂, BN, most compounds and interface energies are unchecked. That comparison came before the search was made to favour stoichiometric faces, and a rerun of most of its cases was still worse than predicting none. The calculated gaps of GaN and AlN are 3.15 and 5.61 eV, against a measured 3.43 (Liu et al., MRS Proceedings) and 6.02 (Physical Review B 82, 075208, 2010). So these values are this method's, and aren't known to be a real contact's.", "properties": {}}, "notes": ["on this polar face the barrier is rough, as the potential's slope in the semiconductor's middle is followed in a straight line to the face", "every interface is clean and at 0 K; the search lets the outer 3 to 4 Å of each crystal mix, which for a reactive metal can take up most or all of the contact, as that may be only 11 Å thick", "the search is short and can miss the lowest arrangement, and the barriers have no image lowering or band bending", "the k-mesh is shifted to leave out the zone's centre, so states at a band's very edge aren't sampled; a negative barrier means that the Fermi level lies in the band, and its size is rough", "VASP supplied the band edges' small steps from the k-mesh to the true extrema, and the spin–orbit shift", "in choosing the cells, any more or less N than a stoichiometric face has was priced at whichever end of the semiconductor's range of chemical potentials favours it least", "the search could add or remove outer atoms, so the element that meets the contact needn't be the one that usually ends this face"], "electron_barrier_eV": 2.53, "hole_barrier_eV": 3.08, "hse06_band_gap_eV": 5.61, "interface_energy_J_per_m2": 1.94, "interface_energy_with_no_reservoir_J_per_m2": 1.94, "values_are": "means over the cells", "cells_without_a_result": 0, "barrier_standard_error_eV": 0.19, "barrier_standard_error_is": "from the 0.27 eV by which such a contact's cells usually scatter", "chemical_potentials_against_the_elements_eV": {"Al": -1.63, "N": -1.63, "Au": -0.08, "Cu": -0.03}, "cells": [{"contact_face": "(100)", "contact_strains_percent": [1.9, -2.0], "area_angstrom2": 41.8, "formula": "Al45Au12Cu36N45", "electron_barrier_eV": 2.55, "hole_barrier_eV": 3.06, "interface_energy_J_per_m2": 1.87, "rough_electron_barrier_at_the_opposite_face_eV": 3.75, "k_mesh": [6, 4, 1], "largest_force_eV_per_angstrom": 0.015, "relaxation_settled": true, "thickest_mixed_layer_angstrom": 0.0, "contact_atoms": 48, "contact_atoms_over_3.6_angstrom_from_the_semiconductors": 36, "structure_from_the_learned_potential": {"lattice_angstrom": [[0.0, 5.38, 0.0], [-7.765, -2.69, 0.0], [3.129, -0.792, 37.839]], "species": ["Cu", "Cu", "Cu", "Au", "Au", "Au", "Cu", "Cu", "Cu", "Cu", "Cu", "Cu", "N", "N", "N", "N", "N", "Al", "Al", "Al", "Al", "Al", "N", "N", "N", "N", "N", "Al", "Al", "Al", "Al", "Al", "N", "N", "N", "N", "N", "Al", "Al", "Al", "Al", "Al", "N", "N", "N", "N", "N", "Al", "Al", "Al", "Al", "Al", "N", "N", "N", "N", "N", "Al", "Al", "Al", "Al", "Al", "N", "N", "N", "N", "N", "Al", "Al", "Al", "Al", "Al", "N", "N", "N", "N", "N", "Al", "Al", "Al", "Al", "Al", "N", "N", "N", "N", "N", "Al", "Al", "Al", "Al", "Al", "N", "N", "N", "N", "N", "Al", "Al", "Al", "Al", "Al", "Au", "Au", "Au", "Cu", "Cu", "Cu", "Cu", "Cu", "Cu", "Cu", "Cu", "Cu", "Cu", "Au", "Cu", "Au", "Cu", "Au", "Cu", "Cu", "Cu", "Cu", "Cu", "Cu", "Cu", "Au", "Cu", "Au", "Cu", "Au", "Cu", "Cu", "Cu", "Cu", "Cu", "Cu"], "cartesian_positions_angstrom": [[-5.701, -1.259, -14.003], [-0.54, 4.122, -14.003], [-3.121, 1.465, -13.974], [-0.528, 1.442, -13.958], [-5.712, 1.441, -13.958], [-3.12, 4.135, -13.937], [-1.735, 2.841, -12.094], [-4.502, 2.836, -12.094], [-6.84, -0.032, -12.092], [-7.167, 2.662, -12.092], [-1.894, 0.201, -12.034], [-4.351, 0.203, -12.03], [-3.108, 0.005, -10.312], [-6.207, -0.008, -10.232], [-0.006, 5.371, -10.227], [-1.554, 2.677, -10.184], [-4.659, 2.676, -10.182], [-3.106, 1.786, -9.664], [-1.554, 4.463, -9.666], [-4.659, -0.918, -9.665], [-0.002, 1.779, -9.662], [-6.212, 1.779, -9.662], [-1.561, 4.488, -7.765], [-4.653, -0.892, -7.765], [-3.106, 1.783, -7.757], [-7.76, -0.9, -7.756], [-6.216, 1.789, -7.756], [-1.553, 2.688, -7.182], [-4.659, 2.687, -7.182], [-0.002, -0.002, -7.175], [-6.211, -0.002, -7.174], [-3.107, 0.0, -7.165], [-6.211, -0.003, -5.271], [-3.106, -0.002, -5.267], [-4.659, 2.69, -5.275], [-0.001, -0.002, -5.271], [-1.554, 2.689, -5.275], [-0.001, 1.792, -4.686], [-4.659, -0.898, -4.683], [-6.212, 1.792, -4.686], [-1.553, 4.481, -4.683], [-3.107, 1.793, -4.685], [0.0, 1.793, -2.781], [-4.659, -0.897, -2.781], [-6.212, 1.793, -2.781], [-1.553, 4.483, -2.781], [-3.106, 1.793, -2.781], [-6.212, 0.0, -2.193], [-3.106, 0.0, -2.193], [-4.659, 2.69, -2.193], [0.0, 0.0, -2.193], [-1.553, 2.69, -2.193], [-6.212, 0.0, -0.294], [-3.106, 0.0, -0.294], [-4.659, 2.69, -0.294], [0.0, 0.0, -0.294], [-1.553, 2.69, -0.294], [0.0, 1.793, 0.294], [-4.659, -0.897, 0.294], [-6.212, 1.793, 0.294], [-1.553, 4.483, 0.294], [-3.106, 1.793, 0.294], [0.0, 1.793, 2.193], [-4.659, -0.897, 2.193], [-6.212, 1.793, 2.193], [-1.553, 4.483, 2.193], [-3.106, 1.793, 2.193], [-6.212, 0.0, 2.781], [-3.106, 0.0, 2.781], [-4.659, 2.69, 2.781], [0.0, 0.0, 2.781], [-1.553, 2.69, 2.781], [-6.212, 0.001, 4.69], [-3.106, -0.001, 4.69], [-4.659, 2.689, 4.69], [0.0, 0.003, 4.686], [-1.553, 2.691, 4.691], [-0.0, 1.794, 5.265], [-4.66, -0.897, 5.26], [-6.215, 1.796, 5.261], [-1.55, 4.485, 5.261], [-3.106, 1.793, 5.26], [-3.105, 1.791, 7.178], [-4.658, -0.899, 7.177], [-6.219, 1.799, 7.176], [-1.544, 4.488, 7.176], [-7.764, -0.892, 7.185], [-3.101, -0.007, 7.732], [-4.663, 2.683, 7.731], [-1.555, 2.698, 7.735], [-6.208, 0.009, 7.735], [-7.764, -2.681, 7.757], [-4.661, 2.663, 9.662], [-3.105, -0.027, 9.663], [-6.199, 0.012, 9.665], [-1.566, 2.702, 9.665], [0.0, 0.03, 9.708], [-3.104, 1.775, 10.233], [-4.663, -0.915, 10.235], [-0.001, 1.844, 10.272], [-6.225, 1.797, 10.324], [-1.542, 4.487, 10.324], [-7.757, 0.672, 12.546], [-2.572, 0.658, 12.565], [-5.175, 3.347, 12.569], [-2.584, 3.34, 12.708], [-5.167, 0.649, 12.708], [-7.757, -2.026, 12.716], [-6.465, -0.69, 14.486], [-1.283, 2.001, 14.485], [-3.878, -0.696, 14.488], [-3.871, 1.991, 14.49], [-1.288, 4.679, 14.494], [-6.462, 1.992, 14.495], [-7.756, -2.04, 16.364], [-7.755, 0.645, 16.372], [-5.167, 0.648, 16.364], [-5.167, 3.339, 16.372], [-2.58, 3.338, 16.364], [-2.578, 0.649, 16.372], [-1.286, 4.683, 18.248], [-6.464, 1.994, 18.248], [-6.462, -0.696, 18.25], [-3.874, -0.696, 18.25], [-3.875, 1.993, 18.25], [-1.288, 1.994, 18.25], [-7.756, -2.039, 20.124], [-7.756, 0.65, 20.124], [-5.169, 0.648, 20.126], [-5.169, 3.337, 20.126], [-2.58, 3.338, 20.126], [-2.578, 0.648, 20.125], [-1.281, 4.687, 22.003], [-6.469, 1.998, 22.003], [-6.468, -0.692, 22.0], [-3.875, -0.7, 21.996], [-3.874, 1.988, 21.996], [-1.283, 1.998, 22.001]]}, "structure_relaxed_in_r2scan": {"lattice_angstrom": [[0.0, 5.38, 0.0], [-7.765, -2.69, 0.0], [3.119, -0.796, 37.86]], "species": ["Cu", "Cu", "Cu", "Au", "Au", "Au", "Cu", "Cu", "Cu", "Cu", "Cu", "Cu", "N", "N", "N", "N", "N", "Al", "Al", "Al", "Al", "Al", "N", "N", "N", "N", "N", "Al", "Al", "Al", "Al", "Al", "N", "N", "N", "N", "N", "Al", "Al", "Al", "Al", "Al", "N", "N", "N", "N", "N", "Al", "Al", "Al", "Al", "Al", "N", "N", "N", "N", "N", "Al", "Al", "Al", "Al", "Al", "N", "N", "N", "N", "N", "Al", "Al", "Al", "Al", "Al", "N", "N", "N", "N", "N", "Al", "Al", "Al", "Al", "Al", "N", "N", "N", "N", "N", "Al", "Al", "Al", "Al", "Al", "N", "N", "N", "N", "N", "Al", "Al", "Al", "Al", "Al", "Au", "Au", "Au", "Cu", "Cu", "Cu", "Cu", "Cu", "Cu", "Cu", "Cu", "Cu", "Cu", "Au", "Cu", "Au", "Cu", "Au", "Cu", "Cu", "Cu", "Cu", "Cu", "Cu", "Cu", "Au", "Cu", "Au", "Cu", "Au", "Cu", "Cu", "Cu", "Cu", "Cu", "Cu"], "cartesian_positions_angstrom": [[-5.694, -1.245, -13.959], [-0.531, 4.133, -13.959], [-3.113, 1.476, -13.944], [-0.518, 1.455, -13.954], [-5.708, 1.458, -13.956], [-3.113, 4.138, -13.937], [-1.73, 2.842, -12.094], [-4.493, 2.838, -12.094], [-6.826, 0.01, -12.081], [-7.163, 2.691, -12.081], [-1.897, 0.197, -12.05], [-4.333, 0.201, -12.049], [-3.107, 0.014, -10.298], [-6.21, -0.004, -10.216], [-0.003, 5.376, -10.215], [-1.556, 2.685, -10.18], [-4.657, 2.685, -10.18], [-3.106, 1.792, -9.662], [-1.556, 4.472, -9.66], [-4.657, -0.908, -9.66], [-0.003, 1.785, -9.657], [-6.21, 1.786, -9.657], [-1.56, 4.489, -7.755], [-4.653, -0.891, -7.756], [-3.106, 1.786, -7.749], [-7.763, -0.898, -7.747], [-6.214, 1.792, -7.747], [-1.554, 2.689, -7.178], [-4.658, 2.689, -7.178], [-0.001, -0.0, -7.172], [-6.211, -0.0, -7.171], [-3.106, 0.002, -7.161], [-6.211, -0.001, -5.266], [-3.106, -0.0, -5.261], [-4.659, 2.691, -5.269], [-0.001, -0.001, -5.266], [-1.553, 2.691, -5.27], [-0.001, 1.793, -4.687], [-4.66, -0.898, -4.684], [-6.212, 1.793, -4.687], [-1.553, 4.482, -4.684], [-3.106, 1.795, -4.686], [0.0, 1.793, -2.781], [-4.659, -0.897, -2.781], [-6.212, 1.793, -2.781], [-1.553, 4.483, -2.781], [-3.106, 1.793, -2.781], [-6.212, 0.0, -2.193], [-3.106, 0.0, -2.193], [-4.659, 2.69, -2.193], [0.0, 0.0, -2.193], [-1.553, 2.69, -2.193], [-6.212, 0.0, -0.294], [-3.106, 0.0, -0.294], [-4.659, 2.69, -0.294], [0.0, 0.0, -0.294], [-1.553, 2.69, -0.294], [0.0, 1.793, 0.294], [-4.659, -0.897, 0.294], [-6.212, 1.793, 0.294], [-1.553, 4.483, 0.294], [-3.106, 1.793, 0.294], [0.0, 1.793, 2.193], [-4.659, -0.897, 2.193], [-6.212, 1.793, 2.193], [-1.553, 4.483, 2.193], [-3.106, 1.793, 2.193], [-6.212, 0.0, 2.781], [-3.106, 0.0, 2.781], [-4.659, 2.69, 2.781], [0.0, 0.0, 2.781], [-1.553, 2.69, 2.781], [-6.212, -0.001, 4.687], [-3.105, -0.004, 4.686], [-4.659, 2.686, 4.686], [0.0, 0.002, 4.683], [-1.552, 2.689, 4.686], [0.0, 1.792, 5.272], [-4.659, -0.9, 5.264], [-6.216, 1.793, 5.267], [-1.548, 4.483, 5.268], [-3.104, 1.79, 5.264], [-3.103, 1.784, 7.169], [-4.66, -0.905, 7.169], [-6.221, 1.794, 7.172], [-1.543, 4.484, 7.173], [-7.765, -0.895, 7.182], [-3.103, -0.014, 7.744], [-4.661, 2.676, 7.742], [-1.556, 2.693, 7.754], [-6.208, 0.003, 7.752], [-7.764, -2.683, 7.777], [-4.655, 2.648, 9.645], [-3.11, -0.041, 9.648], [-6.195, 0.007, 9.657], [-1.57, 2.697, 9.661], [0.0, 0.031, 9.706], [-3.102, 1.757, 10.249], [-4.666, -0.934, 10.245], [0.0, 1.852, 10.29], [-6.221, 1.795, 10.322], [-1.544, 4.486, 10.327], [-7.764, 0.692, 12.532], [-2.572, 0.681, 12.592], [-5.176, 3.368, 12.589], [-2.585, 3.357, 12.703], [-5.17, 0.667, 12.702], [-7.757, -2.011, 12.713], [-6.473, -0.671, 14.512], [-1.277, 2.015, 14.518], [-3.878, -0.68, 14.518], [-3.876, 2.002, 14.515], [-1.286, 4.696, 14.514], [-6.465, 2.002, 14.515], [-7.757, -2.026, 16.378], [-7.759, 0.665, 16.396], [-5.17, 0.661, 16.375], [-5.17, 3.35, 16.392], [-2.582, 3.35, 16.376], [-2.58, 0.661, 16.395], [-1.288, 4.693, 18.272], [-6.463, 2.006, 18.27], [-6.463, -0.687, 18.269], [-3.877, -0.686, 18.27], [-3.875, 2.01, 18.272], [-1.288, 2.006, 18.27], [-7.759, -2.028, 20.162], [-7.756, 0.66, 20.148], [-5.17, 0.66, 20.158], [-5.173, 3.349, 20.149], [-2.58, 3.348, 20.16], [-2.58, 0.658, 20.148], [-1.282, 4.696, 22.032], [-6.469, 2.006, 22.03], [-6.464, -0.683, 22.031], [-3.873, -0.689, 22.021], [-3.88, 2.0, 22.022], [-1.288, 2.007, 22.027]]}}, {"contact_face": "(111)", "contact_strains_percent": [1.9, 1.9], "area_angstrom2": 25.1, "formula": "Al27Au7Cu21N27", "electron_barrier_eV": 2.51, "hole_barrier_eV": 3.1, "interface_energy_J_per_m2": 2.01, "rough_electron_barrier_at_the_opposite_face_eV": 3.39, "k_mesh": [6, 6, 1], "largest_force_eV_per_angstrom": 0.014, "relaxation_settled": true, "thickest_mixed_layer_angstrom": 0.0, "contact_atoms": 28, "contact_atoms_over_3.6_angstrom_from_the_semiconductors": 20, "structure_from_the_learned_potential": {"lattice_angstrom": [[0.0, 5.38, 0.0], [-4.659, -2.69, 0.0], [-2.348, -2.936, 37.614]], "species": ["Cu", "Cu", "Au", "Cu", "Cu", "Cu", "Cu", "Cu", "N", "N", "N", "Al", "Al", "Al", "N", "N", "N", "Al", "Al", "Al", "N", "N", "N", "Al", "Al", "Al", "N", "N", "N", "Al", "Al", "Al", "N", "N", "N", "Al", "Al", "Al", "N", "N", "N", "Al", "Al", "Al", "N", "N", "N", "Al", "Al", "Al", "N", "N", "N", "Al", "Al", "Al", "N", "N", "N", "Al", "Al", "Al", "Au", "Cu", "Cu", "Au", "Au", "Cu", "Cu", "Cu", "Cu", "Cu", "Cu", "Au", "Cu", "Cu", "Cu", "Au", "Cu", "Cu", "Cu", "Au"], "cartesian_positions_angstrom": [[-0.143, 3.493, -14.139], [-0.123, 0.955, -14.121], [-2.54, 2.158, -14.145], [-2.444, -0.552, -14.099], [-0.756, -0.403, -12.162], [-3.241, 0.64, -12.109], [-1.031, 2.362, -12.09], [-3.302, -1.807, -11.986], [-4.654, -2.69, -10.283], [-3.112, -0.011, -10.233], [-1.557, 2.685, -10.21], [-1.55, 4.48, -9.665], [-3.109, 1.787, -9.662], [-0.007, 1.786, -9.654], [-1.55, -0.894, -7.766], [-3.111, 1.793, -7.763], [-4.657, -0.903, -7.758], [-1.553, 2.689, -7.18], [-3.105, -0.0, -7.174], [-0.0, -0.002, -7.167], [-3.105, -0.001, -5.273], [-0.001, -0.002, -5.268], [-1.554, 2.689, -5.276], [-0.001, 1.793, -4.683], [-1.554, 4.481, -4.682], [-3.106, 1.792, -4.682], [0.0, 1.793, -2.781], [-1.553, 4.483, -2.781], [-3.106, 1.793, -2.781], [-3.106, 0.0, -2.193], [0.0, 0.0, -2.193], [-1.553, 2.69, -2.193], [-3.106, 0.0, -0.294], [0.0, 0.0, -0.294], [-1.553, 2.69, -0.294], [0.0, 1.793, 0.294], [-1.553, 4.483, 0.294], [-3.106, 1.793, 0.294], [0.0, 1.793, 2.193], [-1.553, 4.483, 2.193], [-3.106, 1.793, 2.193], [-3.106, 0.0, 2.781], [0.0, 0.0, 2.781], [-1.553, 2.69, 2.781], [-3.104, -0.0, 4.693], [-0.001, 0.001, 4.689], [-1.554, 2.692, 4.689], [-0.002, 1.794, 5.261], [-1.55, 4.483, 5.267], [-3.107, 1.796, 5.261], [-0.003, 1.796, 7.174], [-3.108, 1.798, 7.175], [-1.546, 4.482, 7.189], [-3.108, 0.004, 7.727], [-1.555, 2.684, 7.744], [-4.652, -2.68, 7.746], [-3.106, 0.002, 9.64], [-1.564, 2.676, 9.684], [-4.65, -2.67, 9.689], [-1.554, -0.894, 10.208], [-3.121, 1.777, 10.287], [-4.654, -0.871, 10.298], [-4.093, 0.528, 12.555], [-1.724, 1.882, 12.722], [-4.088, -2.125, 12.723], [-1.748, -0.791, 12.758], [-3.263, 1.966, 14.932], [-0.953, 0.59, 14.93], [-3.26, -0.744, 14.967], [-0.955, 3.307, 14.968], [-0.167, 4.639, 17.071], [-2.5, 0.606, 17.073], [-2.502, 3.29, 17.079], [-0.17, 1.947, 17.081], [-1.724, 1.947, 19.208], [-4.053, -2.09, 19.209], [-4.051, 0.61, 19.208], [-1.726, -0.744, 19.208], [-3.292, -0.738, 21.343], [-0.943, 3.297, 21.343], [-0.947, 0.585, 21.339], [-3.264, 1.957, 21.352]]}, "structure_relaxed_in_r2scan": {"lattice_angstrom": [[0.0, 5.38, 0.0], [-4.659, -2.69, 0.0], [-2.38, -2.958, 37.594]], "species": ["Cu", "Cu", "Au", "Cu", "Cu", "Cu", "Cu", "Cu", "N", "N", "N", "Al", "Al", "Al", "N", "N", "N", "Al", "Al", "Al", "N", "N", "N", "Al", "Al", "Al", "N", "N", "N", "Al", "Al", "Al", "N", "N", "N", "Al", "Al", "Al", "N", "N", "N", "Al", "Al", "Al", "N", "N", "N", "Al", "Al", "Al", "N", "N", "N", "Al", "Al", "Al", "N", "N", "N", "Al", "Al", "Al", "Au", "Cu", "Cu", "Au", "Au", "Cu", "Cu", "Cu", "Cu", "Cu", "Cu", "Au", "Cu", "Cu", "Cu", "Au", "Cu", "Cu", "Cu", "Au"], "cartesian_positions_angstrom": [[-0.139, 3.5, -14.126], [-0.094, 0.974, -14.116], [-2.525, 2.134, -14.144], [-2.422, -0.559, -14.1], [-0.715, -0.386, -12.164], [-3.24, 0.592, -12.107], [-1.041, 2.354, -12.081], [-3.275, -1.848, -12.016], [-4.654, -2.684, -10.268], [-3.113, -0.005, -10.218], [-1.557, 2.691, -10.198], [-1.549, 4.487, -9.665], [-3.11, 1.792, -9.661], [-0.007, 1.791, -9.652], [-1.552, -0.892, -7.757], [-3.112, 1.795, -7.754], [-4.658, -0.902, -7.748], [-1.554, 2.691, -7.178], [-3.106, 0.001, -7.172], [-0.002, -0.001, -7.164], [-3.106, 0.0, -5.268], [-0.001, -0.0, -5.264], [-1.554, 2.69, -5.271], [-0.001, 1.794, -4.685], [-1.554, 4.482, -4.684], [-3.106, 1.793, -4.684], [0.0, 1.793, -2.781], [-1.553, 4.483, -2.781], [-3.106, 1.793, -2.781], [-3.106, 0.0, -2.193], [0.0, 0.0, -2.193], [-1.553, 2.69, -2.193], [-3.106, 0.0, -0.294], [0.0, 0.0, -0.294], [-1.553, 2.69, -0.294], [0.0, 1.793, 0.294], [-1.553, 4.483, 0.294], [-3.106, 1.793, 0.294], [0.0, 1.793, 2.193], [-1.553, 4.483, 2.193], [-3.106, 1.793, 2.193], [-3.106, 0.0, 2.781], [0.0, 0.0, 2.781], [-1.553, 2.69, 2.781], [-3.104, -0.0, 4.688], [0.001, -0.0, 4.683], [-1.552, 2.69, 4.682], [-0.001, 1.792, 5.266], [-1.548, 4.481, 5.271], [-3.105, 1.796, 5.267], [-0.002, 1.793, 7.169], [-3.105, 1.798, 7.17], [-1.544, 4.479, 7.179], [-3.105, 0.0, 7.738], [-1.553, 2.683, 7.764], [-4.652, -2.683, 7.764], [-3.096, -0.005, 9.626], [-1.56, 2.68, 9.684], [-4.65, -2.673, 9.682], [-1.549, -0.894, 10.248], [-3.117, 1.772, 10.29], [-4.644, -0.871, 10.304], [-4.084, 0.583, 12.531], [-1.717, 1.919, 12.755], [-4.096, -2.085, 12.766], [-1.756, -0.766, 12.779], [-3.273, 1.968, 14.951], [-0.97, 0.588, 14.968], [-3.267, -0.741, 14.988], [-0.96, 3.312, 14.982], [-0.184, 4.632, 17.074], [-2.514, 0.599, 17.075], [-2.51, 3.286, 17.078], [-0.185, 1.938, 17.088], [-1.73, 1.94, 19.218], [-4.066, -2.094, 19.217], [-4.063, 0.603, 19.217], [-1.739, -0.751, 19.203], [-3.31, -0.752, 21.324], [-0.948, 3.278, 21.325], [-0.97, 0.559, 21.322], [-3.275, 1.948, 21.345]]}}], "run_times": ["structure search with the learned potential PET-MAD, 2 runs (82 to 138 atoms): 413 to 1,223 s each on 16 vCPUs (AMD EPYC, Intel Xeon).", "r²SCAN relaxation in our DFT code, 2 runs (82 to 138 atoms): 207 to 354 s each on 16 vCPUs (AMD EPYC).", "r²SCAN single point in our DFT code (138 atoms): 558 s on 16 vCPUs (AMD EPYC).", "r²SCAN single point in our DFT code (82 atoms): 132 s on 16 vCPUs (Intel Xeon)."]}